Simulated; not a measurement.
{"formula": "Y3SbO7", "space_group": "Cmcm", "property": "band gap under pressure", "method": {"name": "r²SCAN, from cells of slightly less and more volume with the shape and atoms relaxed, at 0 K", "program": "dft", "known_error": "In our tests of r²SCAN on nine mostly stiff crystals without moments, the gap's dE/d ln V was on average 1.0 eV from the measured one and its dE/dP 7 meV per GPa, though a soft crystal's error per GPa can be many times that."}, "notes": ["The slopes leave out spin–orbit coupling, which can change them.", "The remaining notes are on the crystal's structure and ground state.", "The gap in r²SCAN is typically 20 to 30% too narrow, by our tests."], "caution": "The crystal's structure or ground state is in some doubt; see the notes after the results.", "structure": {"cell": {"a": 7.422, "b": 10.495, "c": 7.462}, "sites": [["Y", "4a", 0, 0, 0], ["Y", "8g", 0.2343, 0.2656, 0.25], ["Sb", "4b", 0, 0.5, 0], ["O", "4c", 0, 0.1376, 0.25], ["O", "4c", 0, 0.4322, 0.25], ["O", "4c", 0, 0.8703, 0.25], ["O", "16h", 0.1959, 0.3755, 0.5299]], "relaxed_in": "r²SCAN", "starting_structure": "a calculated one from the Materials Project"}, "values": {"gap_slope_with_pressure_meV_per_GPa": 31.9, "gap_slope_with_log_volume_eV": -5.41, "least_direct_gap_slope_with_log_volume_eV": -5.69, "hydrostatic_bulk_modulus_GPa": 169}, "ground_state": {"method": "r²SCAN", "program": "dft", "energy_above_hull_meV_per_atom": 0, "band_gap_eV": 3.84, "band_gap_with_spin_orbit_eV": 3.84, "magnetic_order": "none"}, "notes_on_the_results": {"notes": ["With 2% less and more volume (steps of 0.02 in ln V), and the shape and atoms relaxed, the pressure changes by +3.53 and −3.24 GPa, which is a bulk modulus of 169 GPa. Each 1% of volume changes a by 0.41%, b by 0.31% and c by 0.28%.", "The r²SCAN gap changes by +108 meV when squeezed and by −108 meV when stretched, so dE/d ln V is −5.41 eV and dE/dP is 31.9 meV per GPa.", "The least direct gap changes by +114 meV when squeezed and by −114 meV when stretched, so its dE/d ln V is −5.69 eV and its dE/dP is 33.6 meV per GPa.", "The remaining notes are on the crystal's structure and ground state.", "Learned potentials relaxed some other structures of this formula and put them higher, and DFT didn't calculate them, so one may still be lower."]}, "run_times": {"this_property": ["r²SCAN relaxation in a fixed cell, 6 runs (22 atoms, 128 k-points): from 11 s (1 step) to 19 s (4 steps) on 16 vCPUs, summing to 87 s.", "r²SCAN single point with band energies, 3 runs (22 atoms, 36 k-points, bands at 36 k-points): 8 to 9 s each on 16 vCPUs (AMD EPYC), summing to 25 s.", "Together these used 30 vCPU-minutes."]}}